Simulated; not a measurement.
{"formula": "LaPtGa2", "space_group": "Cmcm", "property": "plasma frequency and Fermi velocity", "method": {"name": "r²SCAN", "program": "The DFT code and BoltzTraP2 26.3.1", "known_error": "In our tests on 28 metals, its plasma frequencies missed the measured ones by 13% in the median and were mostly too high, most of all in the magnets Fe and FeSn, at 1.7 and 2.6 times the measured."}, "notes": ["BoltzTraP2 interpolated the bands from 2024 irreducible k-points. The sums over the Fermi surface are at 300 K, without spin–orbit coupling. The plasma frequency is Drude's, unscreened. All electrons are taken to have one mean free path λ, which isn't calculated. Correlations that make electrons heavier are left out."], "structure": {"cell": {"a": 4.457, "b": 16.279, "c": 9.236}, "sites": [["La", "4a", 0, 0, 0], ["La", "4c", 0, 0.2008, 0.25], ["Pt", "8f", 0, 0.3541, 0.5072], ["Ga", "4c", 0, 0.4074, 0.25], ["Ga", "4c", 0, 0.565, 0.25], ["Ga", "8f", 0, 0.1948, 0.6031]], "relaxed_in": "r²SCAN", "starting_structure": "a calculated one from the Alexandria database"}, "values": {"plasma_frequency_eV": 3.16, "rms_fermi_velocity_1e5_m_per_s": 3.37, "resistivity_times_mean_free_path_1e-16_ohm_m2": 18.1, "lowest_plasma_frequency_eV": 2.59, "highest_plasma_frequency_eV": 3.79, "resistivity_times_mean_free_path_along_best_axis_1e-16_ohm_m2": 13.2, "resistivity_times_mean_free_path_along_worst_axis_1e-16_ohm_m2": 26.3}, "ground_state": {"method": "r²SCAN", "program": "dft", "energy_above_hull_meV_per_atom": 45, "magnetic_order": "none"}, "notes_on_the_results": {"notes": ["The plasma frequency is 3.79 eV along a, 2.99 along c and 2.59 along b, with a root mean square of 3.16. On their own k-mesh, these sums have 0.70 states per eV and atom at the Fermi level.", "The resistivity times λ is 13.2 × 10⁻¹⁶ Ω m² along a, 19.3 along c and 26.3 along b, with a harmonic mean of 18.1.", "The remaining notes are on the crystal's structure and ground state.", "The crystal lies 45 meV per atom above another structure of this formula, one built by analogy with a form of LaAuGa₂, in space group Cmcm too but with its atoms arranged differently."]}, "run_times": {"this_property": ["r²SCAN single point with band energies, 10 runs (16 atoms, 144 k-points): from 10 s (bands at 64 k-points) to 86 s (bands at 770 k-points) on 16 vCPUs, summing to 6.1 min.", "BoltzTraP2, band interpolation and Boltzmann transport, 5 runs (16 atoms, 10 bands): from 2 s (64 irreducible k-points) to 29 s (2,024 irreducible k-points) on 4 vCPUs (AMD EPYC), summing to 43 s.", "Together these used 1.7 vCPU-hours."]}}